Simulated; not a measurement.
{"formula": "ScCoAs2", "space_group": "P4/nmm", "property": "relaxed structure and formation energy", "method": {"name": "r²SCAN", "program": "dft", "known_error": "On magnetic metals in our tests, it missed measured formation enthalpies by 0.08 eV per atom and volumes by 2% on average. Its competing phases and elements may have used any of our builds. Put on one zero, their energies agreed within 0.13 meV per atom in nine of ten, but about one magnetic run in fifty ended in another state."}, "notes": ["A learned potential took the relaxation's first steps, and DFT finished it. No distortion of lower symmetry was looked for, except any that an order of spins or orbitals brings, so the crystal may be unstable against one.", "The hull is built from a list of measured and predicted phases of these elements, in the same method. Most of those were relaxed by a learned potential and then loosely by DFT, which in a few left the potential's cell as it was.", "In our tests the cohesive energies of 22 transition metals missed by 0.4 eV per atom on average, and a compound carries its elements' errors in proportion.", "The states at the Fermi level are averaged over about 0.1 eV.", "A label such as As1 counts that element's sites, in the structure's order.", "The formation energy is relative to hcp Sc (ferromagnetic in r²SCAN, unlike the real metal; the moments lower that metal by about 40 meV per Sc atom), ferromagnetic fcc Co (lower in r²SCAN than its usual form) and black As (not its usual form).", "Our list of phases has no other structure of this formula, so none was compared.", "r²SCAN puts the magnetic metals Cr, Fe and Co too low in energy beside many of their compounds, so one that has been made can seem unstable, most of all where that element is among its competing phases. In our tests, the formation energies of CoSb, Co₂P, Zr₂Co, HfCo₂, FeGe, FeSi and Cr₃Si lay about 0.1 to 0.2 eV per atom above measured ones, but those of Pt's alloys with Cr or Fe (CrPt₃, FePt, FePt₃ and Fe₃Pt) lay about as far below.", "r²SCAN can give a metal moments that are too large, or that the real one lacks, and can choose the wrong order."], "caution": "Some of these results are doubtful; see the notes after them.", "values": {"formation_energy_eV_per_atom": -0.766, "energy_above_hull_meV_per_atom": 134, "cohesive_energy_eV_per_atom": 4.39, "band_gap_eV": 0.0, "states_at_fermi_level_per_eV_per_atom": 0.56, "unenhanced_sommerfeld_coefficient_mJ_per_K2_per_mol_of_atoms": 1.31, "density_g_per_cm3": 6.46, "volume_Å3_per_atom": 16.29, "magnetic_order": "ferromagnetic", "kind_of_order_is_decided_in_this_method": false, "net_moment_μB_per_formula_unit": 0.66, "dimensions_of_bonding": 3, "is_polar": false, "nearest_neighbours_Å": {"Co–As": 2.31, "As–As": 2.71, "Sc–As": 2.86}, "neighbours": {"Sc": "8 As (4 at 2.86 and 4 at 2.89 Å) and 4 Co at 3.01 Å [1 more As at 3.62 Å]", "Co": "4 As at 2.31 Å, 4 Co at 2.71 Å and 4 Sc at 3.01 Å [CoAs₄ tetrahedron]", "As1": "4 As at 2.71 Å and 4 Sc at 2.86 Å", "As2": "4 Co at 2.31 Å and 4 Sc at 2.89 Å"}, "shortest_distances_of_other_pairs_Å": {"Sc–Sc": 3.83}, "lowest_mixture_of_other_formulas": [{"formula": "ScAs", "space_group": "Fm-3m", "share_of_atoms": 0.5, "formation_energy_eV_per_atom": -1.593, "structure_is_from": "the Materials Project"}, {"formula": "CoAs2", "space_group": "P2_1/c", "share_of_atoms": 0.375, "formation_energy_eV_per_atom": -0.277, "structure_is_from": "the Materials Project"}, {"formula": "Co", "share_of_atoms": 0.125}], "energy_above_that_mixture_meV_per_atom": 134}, "structure": {"origin_choice": 2, "cell": {"a": 3.829, "c": 8.891}, "sites": [["Sc", "2c", 0.25, 0.25, 0.2609], ["Co", "2a", 0.75, 0.25, 0], ["As", "2b", 0.75, 0.25, 0.5], ["As", "2c", 0.25, 0.25, 0.8536]], "relaxed_in": "r²SCAN", "before_relaxation": {"source": "a calculated one from the Alexandria database", "space_group": "P4/nmm", "origin_choice": 2, "cell": {"a": 3.836, "c": 8.954}, "sites": [["Sc", "2c", 0.25, 0.25, 0.2612], ["Co", "2a", 0.75, 0.25, 0], ["As", "2b", 0.75, 0.25, 0.5], ["As", "2c", 0.25, 0.25, 0.8491]]}}, "notes_on_the_results": {"notes": ["Another state ties with parallel spins, which are shown by convention.", "Through its 8 As, Sc shares faces with 4 Sc, edges with 4 Sc and 4 Co, and corners with 4 Sc and 8 Co. Through its 4 As, Co shares edges with 4 Sc and 4 Co, and corners with 8 Sc and 4 Co (Co–As–Co 112°).", "The magnetic order is undecided, since the lowest states are too close to rank with confidence."]}, "run_times": {"relaxation_and_ground_state": ["The learned potential PET-OMat, first guess at the structure, which DFT may not use (8 atoms): 11 s on 4 vCPUs (AMD EPYC).", "r²SCAN single point, 8 runs (8 atoms): from 9 s (72 k-points, spin-polarised) to 48 s (648 k-points, spin-polarised) on 4 vCPUs, summing to 3.6 min.", "r²SCAN single point, 10 runs (spin-polarised): from 9 s (16 atoms, 200 k-points, light settings) to 48 s (32 atoms, 96 k-points, light settings) on 16 vCPUs, summing to 4.2 min.", "r²SCAN relaxation, 4 runs (spin-polarised): from 7 s (8 atoms, 294 k-points, 5 steps) to 19 s (16 atoms, 147 k-points, 5 steps) on 16 vCPUs (AMD EPYC), summing to 58 s.", "r²SCAN single point (8 atoms, 384 k-points, spin-polarised, light settings): 4.7 min on 4 vCPUs (Intel Xeon).", "r²SCAN single point (16 atoms, 200 k-points, spin-polarised, light settings): 28 s on 16 vCPUs (AMD EPYC).", "r²SCAN single point with band energies (8 atoms, 800 k-points, bands at 164 k-points, spin-polarised): 13 s on 16 vCPUs (AMD EPYC).", "Together these used 2.1 vCPU-hours."]}}